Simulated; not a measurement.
{"formula": "SnS2", "space_group": "P-3m1", "property": "the electronic and static permittivities, Born charges and optical vibrations at Γ", "method": {"name": "the dielectric response, starting from the crystal as relaxed in revPBE", "program": "our DFT code", "run_in": "revPBE", "as_run": ["Our DFT code calculated the response to a field and the vibrations at Γ by perturbation theory in revPBE, for the relaxed crystal. The k-mesh may be coarse for the vibrations. It wasn't refined further, since a small error in their forces would change the static permittivity by under 4%."], "by_quantity": ["birefringence: revPBE, of the electrons alone, at long wavelengths; in size", "refractive index: revPBE, of the electrons alone, at long wavelengths"], "in_general": "Perturbation theory gives the electronic permittivity and, except in most magnets, the Born charges. Where it can't take the ground state's functional, another stands in. Harmonic vibrations give the ions' part. Against measurements, r²SCAN's electronic permittivity was typically 5% off (HSE06's 2%), at worst 31% high or 66% low, and the top frequency 3%. Across 120 crystals, r²SCAN's static permittivity was typically 4% off below 20, and 21% above. Our DFT code gives the electrons' response and force constants. A repeat uses VASP. Our own scripts take slopes where runs give only forces or Berry phases, impose symmetry and sum rules, find the modes, and apply Gonze and Lee's formulas."}, "notes": ["Our DFT code calculated the response to a field and the vibrations at Γ by perturbation theory in revPBE, for the relaxed crystal. The k-mesh may be coarse for the vibrations. It wasn't refined further, since a small error in their forces would change the static permittivity by under 4%."], "caution": "Some of these results are doubtful; see the notes after them.", "values": {"electronic_permittivity": 4.69, "static_permittivity": 9.9, "refractive_index": 2.166, "birefringence": 0.936, "lowest_optical_vibration_at_Γ_in_cm⁻¹": 184, "highest_vibration_at_Γ_without_the_longitudinal_shift_in_cm⁻¹": 333, "highest_vibration_at_Γ_with_the_longitudinal_shift_in_cm⁻¹": 338}, "structure": {"cell": {"a": 3.729, "c": 8.588}, "sites": [["Sn", "1a", 0, 0, 0], ["S", "2d", "1/3", "2/3", 0.1723]], "relaxed_in": "revPBE", "starting_structure": "a measured one from the Crystallography Open Database"}, "notes_on_the_results": {"notes": ["Electronic permittivity ε∞, with the ions held: 5.92 in the plane of a and b and 2.24 along c, with a mean of 4.69. Well below the gap and above the vibrations, the mean gives a refractive index of 2.166, and the birefringence is 0.936, with the lower index for a field along c.", "Born charges in e, as means over directions: Sn +3.55 (principal values +0.80, +4.92 and +4.92), S −1.77 (principal values −2.46, −2.46 and −0.40).", "Static permittivity, with the ions free and the cell held: 13.7 in the plane of a and b and 2.31 along c, with a mean of 9.90. Of the 5.21 that the ions add to the mean, 5.19 comes from the vibration at 188 cm⁻¹ (kinetic energy 65% S and 35% Sn). The polar vibrations' mean frequency, weighted by what each adds and taken over inverse squares, is 189 cm⁻¹.", "Optical vibrations at Γ, without the longitudinal shift, in cm⁻¹: 184 (×2), 188* (×2), 290, 333*. Those marked * are infrared-active. The lowest one's kinetic energy is 100% S, and the highest one's 65% S and 35% Sn. With the field that a long polar wave brings, the highest frequency in any direction is 338 cm⁻¹."], "on_the_method": {"caveats": ["Its layers, chains or molecules are all but unbound in this functional, so its volume probably depends on where the relaxation stopped."]}}, "run_times": {"this_calculation": ["Our DFT code, revPBE DFPT Γ-point phonons, permittivity and Born charges with their ground state (3 atoms, 196 k-points, 256-point k-mesh for the field's response in a reduced basis): 99 s on 4 vCPUs (Intel Xeon)."]}}